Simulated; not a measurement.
{"formula": "EuCo2Si2", "space_group": "I4/mmm", "property": "optical response and colour of a metal", "method": {"name": "r²SCAN", "program": "dft", "known_error": "In our tests on 21 metals, its reflectance near 633 nm missed the measured one by 4 percentage points in the median, but by 19 to 28 in copper, TiN and AuAl₂, and in an earlier test by 38 in VN."}, "notes": ["The spectrum is that of independent particles, without local fields or spin–orbit coupling. The free electrons' damping isn't calculated, but taken as 0.1 eV. The transitions between bands are smeared by 0.1 eV, and their lifetimes, which would smooth peaks and dips, are left out.", "A reflectance is a flat surface's at normal incidence, and the colour is that of its mirror reflection in daylight. They and ε are means over polarisations. The film is free-standing and has that mean ε, and the sunlight is AM1.5G. The sphere is far smaller than the wavelength, and a value for a range is a mean over photon energy. The dip is the lowest clear local minimum from 390 to 750 nm, and its place is only rough.", "These are the figures of the magnetic order that is given, and can change much with that order. The plasma energy and colour can be far off if the moments are false. r²SCAN misplaces the f levels of Eu, so the transitions from or to them are unreliable.", "The lowest plasmon is taken as the first energy at which ε₁ rises through zero with an ε₂ under 2, or under 5 if that zero is sharp. The strongest peak of energy loss can lie far higher. Over 8 eV ε₁ often grazes zero, so the plasmon can be many eV wide, and another zero could have counted. Its energy hasn't been tested against measurement.", "The remaining notes are on the crystal's structure and ground state.", "r²SCAN puts Eu's filled 4f levels too high, which narrows the gap of a compound of divalent Eu or closes it, and its volume can be 5% too small. It also binds trivalent Eu too weakly, by about 0.6 eV for each Eu atom beyond its usual error, in our test against measurement.", "r²SCAN can choose the wrong magnetic order in a metal."], "caution": "The crystal's structure or ground state is in some doubt; see the notes after the results.", "values": {"unscreened_plasma_energy_of_free_electrons_eV": 3.53, "least_unscreened_plasma_energy_over_polarisations_eV": 3.04, "polarisation_of_plasmon_and_onset": "along c", "lowest_plasmon_eV": 16.27, "interband_onset_eV": null, "reflectance_percent": {"450 nm": 41, "550 nm": 39, "633 nm": 46, "650 nm": 46}, "permittivity_at_633_nm": {"ε1": 0.24, "ε2": 14}, "dip_in_reflectance": {"wavelength_nm": 420, "reflectance_percent": 38}, "interband_ε2": {"0.5 eV": 41, "0.75 eV": 40, "1 eV": 30, "1.25 eV": 24, "1.5 eV": 17, "2 eV": 13, "3 eV": 10, "5 eV": 6.8}, "colour_CIELAB": {"L*": 70, "a*": 5, "b*": 0, "C*": 5}, "sunlight_absorbed_by_an_opaque_piece_percent": 48, "daylight_through_a_10_nm_film_percent": 37, "width_of_hyperbolic_range_eV": 0.0, "absorption_of_a_small_sphere_in_water_um2_per_um3": {"400 to 700 nm": 18, "700 to 1350 nm": 7.6}, "mean_interband_ε2_from_800_to_2500_nm": 31}, "structure": {"cell": {"a": 3.89, "c": 10.087}, "sites": [["Eu", "2a", 0, 0, 0], ["Co", "4d", 0, 0.5, 0.25], ["Si", "4e", 0, 0, 0.3636]], "relaxed_in": "r²SCAN", "starting_structure": "a calculated one from the Materials Project"}, "ground_state": {"method": "r²SCAN", "program": "dft", "energy_above_hull_meV_per_atom": 0, "magnetic_order": "ferromagnetic", "kind_of_order_is_decided_in_this_method": false}, "notes_on_the_results": {"notes": ["The free electrons' plasma energy is 3.53 eV (3.0 across c and 4.3 along c). The plasmon is given for light polarised along c, where the crystal conducts best. That polarisation's ε₁ first rises through zero at 1.90 eV, but with an ε₂ of 7.9 that is too damped to count as a plasmon. The lowest zero that is sharp, or has little loss, is the plasmon at 16.27 eV.", "Up to 8 eV, the mean ε₂ of the transitions between bands has a local peak of 12 at 3.3 eV. For light polarised along c, the ε₂ of the transitions between bands is already over 1 at 0.3 eV, the lowest energy that is looked at, so no onset is given. A clear window, in which it stays under 1 just above the plasmon, is looked for only where the plasmon lies under 5 eV.", "At 633 nm, by axis, ε is 0.12 + 17i across c and 0.49 + 7.9i along c. Depending on the polarisation, it reflects 51% across c and 37% along c, a contrast of 14 points.", "Between 0.5 and 5 eV, a small sphere of it in water absorbs with its most prominent peak at 2.16 eV, where its cross-section for each volume is 18 μm² per μm³ and ε is 0.93 + 5.9i for the polarisation that absorbs most. By 5 eV that cross-section has risen further, to 49. The sphere's plasmon needs ε₁ near −3.5 and a small ε₂.", "From 0.44 eV to 1.25 eV, ε₁ is negative for one polarisation and positive for another, and that is the widest of several such stretches. But to count as hyperbolic it has to be larger in size than ε₂ in both, and no such range is 0.05 eV wide. Within that stretch it comes nearest at 0.60 eV, where ε is 8.4 + 47i across c and −33 + 45i along c.", "The remaining notes are on the crystal's structure and ground state.", "The magnetic order is undecided, since the lowest states are too close to rank with confidence."]}, "run_times": {"this_property": ["r²SCAN single point with independent-particle optics (5 atoms, 1,200 k-points, 46 empty bands, spin-polarised): 21 min on 4 vCPUs (AMD EPYC)."]}}